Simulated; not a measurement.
{"formula": "Ni2Rh7Ir2", "space_group": "P-1", "property": "magnetic moments under pressure", "method": {"name": "r²SCAN, from cells of slightly less and more volume with the shape and atoms relaxed, at 0 K", "program": "dft", "known_error": "In our tests of r²SCAN on three strongly magnetic metals, the net moment's fall with pressure was within 12% of the measured one in two of them, but three times too small in YFe₂, and in 29 crystals whose d ln m/d ln V was 1 or more, another meta-GGA found no magnetic order in half, and typically differed by a factor of two in the rest."}, "notes": ["The values leave out spin–orbit coupling.", "The remaining notes are on the crystal's structure and ground state.", "r²SCAN can give a metal moments that are too large, or that the real one lacks, and can choose the wrong order."], "caution": "The crystal's structure or ground state is in some doubt; see the notes after the results.", "structure": {"cell": {"a": 4.602, "b": 5.954, "c": 5.953, "alpha": 107.24, "beta": 97.56, "gamma": 104.99}, "sites": [["Ni", "2i", 0.089, 0.3658, 0.8244], ["Rh", "1a", 0, 0, 0], ["Rh", "2i", 0.1804, 0.7237, 0.6374], ["Rh", "2i", 0.2703, 0.0935, 0.4583], ["Rh", "2i", 0.4533, 0.8117, 0.091], ["Ir", "2i", 0.3658, 0.4563, 0.2732]], "relaxed_in": "r²SCAN", "starting_structure": "a calculated one from the Alexandria database"}, "values": {"log_moment_slope_with_log_volume": 5.91, "hydrostatic_bulk_modulus_GPa": 275}, "ground_state": {"method": "r²SCAN", "program": "dft", "energy_above_hull_meV_per_atom": 32, "magnetic_order": "ferromagnetic", "kind_of_order_is_decided_in_this_method": false}, "notes_on_the_results": {"notes": ["With 2% less and more volume (steps of 0.02 in ln V), and the shape and atoms relaxed, in the same magnetic order, the pressure changes by +5.79 and −5.21 GPa, which is a bulk modulus of 275 GPa. Each 1% of volume changes a by 0.34%, b by 0.32% and c by 0.34%, and the angles too.", "The integral of the spin density's size, which is 0.27 μB per atom, changes by −12.10% when squeezed and by +11.53% when stretched, so d ln m/d ln V is 5.91. The net moment changes by −0.319 and +0.305 μB per formula unit.", "The remaining notes are on the crystal's structure and ground state.", "The magnetic order is undecided, since the lowest states are too close to rank with confidence."]}, "run_times": {"this_property": ["r²SCAN relaxation in a fixed cell, 9 runs (11 atoms, 672 k-points, spin-polarised): from 72 s (3 steps) to 6.0 min (2 steps) on 16 vCPUs, summing to 28 min."]}}